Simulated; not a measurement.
{"formula": "C5H9NOS", "space_group": "P2_1/c", "property": "orbital make-up of the electronic states", "method": {"name": "r²SCAN+rVV10, with Löwdin's projections of the states", "program": "our DFT code", "known_error": "In our tests on 61 crystals, our DFT code and VASP agreed within 0.05 eV on a centre and 1 point on a share nine times in ten, but another choice of orbitals often changes a share by 10 to 60% of itself, and typically moves a centre by 0.1 eV, or by 0.3 for an early metal's d and 0.7 for a metal's p."}, "notes": ["Our DFT code projects the states on free atoms' orbitals, made orthogonal by Löwdin's method, and our own script averages over energy, so counts and shares are approximate.", "A shell's centre is the mean energy of the middle 80% of its filled states, over all its element's atoms, and its marks are the means around their 10% and 90% points. Its count includes its share of the bonds, so a formally empty shell has one too.", "Energies are from the valence-band top, and states are counted down to −12 eV. A shell may have gaps between its marks, so its centre is a mean and needn't be a level. Weight in a distant band can pull a mark far out, and the centre too.", "The shares of the highest filled and the lowest empty state are means over any states that are degenerate with them. Those within 0.3 eV can differ, since a flatter band nearby can outweigh that state.", "The rest of the states lies in shells that aren't named, such as most elements' outer s, or in no orbital, as between the atoms.", "The remaining notes are on the crystal's structure and ground state.", "In a crystal of molecules, the gap in r²SCAN+rVV10 was typically 35 to 45% narrower than by G₀W₀ in our tests."], "caution": "Some of these results are doubtful; see the notes after them.", "structure": {"cell": {"a": 5.553, "b": 16.665, "c": 8.429, "beta": 122.18}, "sites": [["C", "4e", 0.0625, 0.1577, 0.3729], ["C", "4e", 0.2206, 0.6259, 0.2887], ["C", "4e", 0.221, 0.6222, 0.5649], ["C", "4e", 0.3756, 0.576, 0.2199], ["C", "4e", 0.4075, 0.6926, 0.424], ["H", "4e", 0.0271, 0.1935, 0.4672], ["H", "4e", 0.0653, 0.5259, 0.3812], ["H", "4e", 0.207, 0.1086, 0.453], ["H", "4e", 0.1648, 0.1956, 0.3196], ["H", "4e", 0.2462, 0.5248, 0.1378], ["H", "4e", 0.3589, 0.7522, 0.3615], ["H", "4e", 0.3662, 0.1788, 0.0078], ["H", "4e", 0.4182, 0.6121, 0.1295], ["H", "4e", 0.4237, 0.0535, 0.1625], ["O", "4e", 0.3421, 0.6926, 0.5707], ["N", "4e", 0.1727, 0.5795, 0.4181], ["S", "4e", 0.1479, 0.5979, 0.7273]], "relaxed_in": "r²SCAN+rVV10", "starting_structure": "a measured one from the Crystallography Open Database"}, "values": {"filled_shells": {"C 2p": {"electrons_per_atom": 2.7, "centre_eV": -4.82, "lower_mark_eV": -8.2, "upper_mark_eV": -2.7}, "H 1s": {"electrons_per_atom": 0.6, "centre_eV": -4.83, "lower_mark_eV": -8.7, "upper_mark_eV": -2.8}, "O 2p": {"electrons_per_atom": 4.2, "centre_eV": -4.77, "lower_mark_eV": -8.7, "upper_mark_eV": -1.3}, "N 2p": {"electrons_per_atom": 3.8, "centre_eV": -5.77, "lower_mark_eV": -10.3, "upper_mark_eV": -0.6}, "S 3p": {"electrons_per_atom": 4.4, "centre_eV": -1.05, "lower_mark_eV": -4.7, "upper_mark_eV": -0.1}}, "shares_within_0.3_eV_of_the_valence_band_top_percent": {"S 3p": 78, "N 2p": 11, "C 2p": 6, "O 2p": 2, "H 1s": 1, "the rest": 2}, "shares_within_0.3_eV_of_the_conduction_band_bottom_percent": {"C 2p": 48, "N 2p": 15, "S 3p": 14, "O 2p": 9, "H 1s": 3, "the rest": 12}, "shares_of_the_highest_filled_state_percent": {"S 3p": 82, "N 2p": 6, "C 2p": 6, "O 2p": 3, "H 1s": 1, "the rest": 2}, "shares_of_the_lowest_empty_state_percent": {"C 2p": 47, "S 3p": 14, "N 2p": 12, "O 2p": 9, "H 1s": 4, "the rest": 15}}, "ground_state": {"method": "r²SCAN+rVV10", "program": "our DFT code", "energy_above_hull_meV_per_atom": 137, "magnetic_order": "none"}, "notes_on_the_results": {"notes": ["What a shell has below the lowest energy that is counted, as in the 2s bands of N, O and F, is left out, so its count can be short. That limit may run through a band here, so the marks and centres of N 2p may depend on it.", "The remaining notes are on the crystal's structure and ground state.", "Its volume ends 6% smaller than in the measured structure from which it began. The calculation leaves out thermal and zero-point expansion."]}, "run_times": {"this_property": ["Our DFT code, r²SCAN+rVV10 single point with density of states (68 atoms, 60 k-points, 320-point k-mesh for the density of states): 1.9 min on 16 vCPUs (AMD EPYC)."]}}